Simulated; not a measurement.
{"formula": "Pt3Au", "space_group": "R-3m", "property": "Bader charges", "method": {"name": "r²SCAN, with Bader's analysis of the density", "program": "our DFT code", "known_error": "In our tests on over 100 crystals, our DFT code's and VASP's mean charges of an element differed by 0.01 e in the median, and by about 0.3 e at most, in perchlorates, where our DFT code's match a calculation with all the electrons."}, "notes": ["Sites are numbered by element in the order of the structure's list, and are given only where an element's atoms differ by 0.05 e or more.", "A Bader charge is not an oxidation state: in a salt it's usually smaller, and in an alloy it also counts how the atoms share the space.", "Our own script averages the atoms' charges, and gives any maximum of the density on a bond between two like atoms of a non-metal or metalloid to those atoms.", "Electrons between the atoms, as in an electride, count as an atom's unless the density has a maximum there.", "The values leave out spin–orbit coupling."], "structure": {"cell": {"a": 2.796, "c": 27.986}, "sites": [["Pt", "3a", 0, 0, 0], ["Pt", "6c", 0, 0, 0.2517], ["Au", "3b", 0, 0, 0.5]], "relaxed_in": "r²SCAN", "starting_structure": "a calculated one from the Alexandria database"}, "values": {"mean_charges_e": {"Pt": -0.01, "Au": 0.04}, "charges_of_unlike_sites_e": {"Pt1": 0.02, "Pt2": -0.03}, "mean_basin_volumes_Å3": {"Pt": 15.7, "Au": 15.9}}, "ground_state": {"method": "r²SCAN", "program": "our DFT code", "energy_above_hull_meV_per_atom": 30, "magnetic_order": "none"}, "run_times": {"this_property": ["Our DFT code, r²SCAN single point with Bader charges (4 atoms, 3,456 k-points): 20 s on 4 vCPUs (AMD EPYC)."]}}